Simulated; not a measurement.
{"formula": "Ti9O2N4", "space_group": "P-3c1", "property": "relaxed structure and formation energy", "method": {"name": "r²SCAN", "program": "dft", "known_error": "On compounds other than oxides and halides in our tests, it missed measured formation enthalpies by 0.06 eV per atom and volumes by 1.6% on average. Its competing phases and elements may have used any of our builds. Put on one zero, their energies agreed within 0.13 meV per atom in nine of ten, but about one magnetic run in fifty ended in another state."}, "notes": ["A learned potential took the relaxation's first steps, and DFT finished it. No distortion of lower symmetry was looked for, except any that an order of spins or orbitals brings, so the crystal may be unstable against one.", "The hull is built from a list of measured and predicted phases of these elements, in the same method. Most of those were relaxed by a learned potential and then loosely by DFT, which in a few left the potential's cell as it was.", "In our tests the cohesive energies of 22 transition metals missed by 0.4 eV per atom on average, and a compound carries its elements' errors in proportion.", "The states at the Fermi level are averaged over about 0.1 eV.", "A label such as Ti1 counts that element's sites, in the structure's order.", "The formation energy is relative to ω-Ti (lower in r²SCAN than its usual form), O₂ molecules and N₂ molecules.", "Our list of phases has no other structure of this formula, so none was compared."], "structure": {"cell": {"a": 5.17, "c": 14.412}, "sites": [["Ti", "6f", 0.3314, 0, 0.25], ["Ti", "12g", 0.0089, 0.3448, 0.5825], ["O", "4c", 0, 0, 0.1615], ["N", "4d", "1/3", "2/3", 0.1736], ["N", "4d", "1/3", "2/3", 0.4935]], "relaxed_in": "r²SCAN", "before_relaxation": {"source": "a calculated one from the Alexandria database", "space_group": "P-3c1", "cell": {"a": 5.199, "c": 14.481}, "sites": [["Ti", "6f", 0.3312, 0, 0.25], ["Ti", "12g", 0.0094, 0.3458, 0.5825], ["O", "4c", 0, 0, 0.1611], ["N", "4d", "1/3", "2/3", 0.174], ["N", "4d", "1/3", "2/3", 0.4933]]}}, "values": {"formation_energy_eV_per_atom": -1.847, "energy_above_hull_meV_per_atom": 42, "cohesive_energy_eV_per_atom": 6.31, "band_gap_eV": 0.0, "states_at_fermi_level_per_eV_per_atom": 0.42, "unenhanced_sommerfeld_coefficient_mJ_per_K2_per_mol_of_atoms": 0.99, "density_g_per_cm3": 5.17, "volume_Å3_per_atom": 11.12, "magnetic_order": "none", "dimensions_of_bonding": 3, "is_polar": false, "nearest_neighbours_Å": {"Ti–N": 2.05, "Ti–O": 2.1}, "neighbours": {"Ti1": "2 N at 2.05 Å, 2 O at 2.14 Å and 12 Ti (4 at 2.95, 2 at 2.97 and 6 at 2.99 Å)", "Ti2": "3 N (1 at 2.06, 1 at 2.11 and 1 at 2.13 Å), 1 O at 2.10 Å and 12 Ti at 2.89 to 3.05 Å", "O": "6 Ti (3 at 2.10 and 3 at 2.14 Å)", "N1": "6 Ti (3 at 2.05 and 3 at 2.13 Å)", "N2": "6 Ti (3 at 2.06 and 3 at 2.11 Å)"}, "lowest_mixture_of_other_formulas": [{"formula": "Ti2N", "space_group": "P4_2/mnm", "share_of_atoms": 0.55, "formation_energy_eV_per_atom": -1.458, "structure_is_from": "the Materials Project"}, {"formula": "TiO", "space_group": "P-62m", "share_of_atoms": 0.267, "formation_energy_eV_per_atom": -2.804, "structure_is_from": "the Materials Project"}, {"formula": "Ti6N5", "space_group": "C2/m", "share_of_atoms": 0.183, "formation_energy_eV_per_atom": -1.854, "structure_is_from": "Alexandria"}], "energy_above_that_mixture_meV_per_atom": 42}, "notes_on_the_results": {"notes": ["Through its 2 O and 2 N, Ti1 shares edges with 4 Ti, and corners with 12 Ti (Ti–N/O–Ti 90 to 176°). Through its 1 O and 3 N, Ti2 shares edges with 4 Ti, and corners with 12 Ti (Ti–N/O–Ti 90 to 176°).", "No lower state came from starting with parallel spins."]}, "run_times": {"relaxation_and_ground_state": ["The learned potential PET-MAD, first guess at the structure, which DFT may not use (30 atoms): 10 s on 4 vCPUs (Intel Xeon).", "r²SCAN single point, 3 runs (30 atoms): from 15 s (144 k-points, light settings) to 43 s (36 k-points, spin-polarised) on 4 vCPUs (Intel Xeon), summing to 93 s.", "r²SCAN single point, 2 runs (30 atoms): 8 s (144 k-points, spin-polarised, light settings) and 14 s (400 k-points) on 16 vCPUs (AMD EPYC).", "r²SCAN relaxation (30 atoms, 144 k-points, 6 steps): 4 s on one H100 GPU.", "r²SCAN single point with band energies (30 atoms, 144 k-points, bands at 122 k-points): 3 s on one H100 GPU.", "Together these used 13 vCPU-minutes and 7 s of an H100."]}}